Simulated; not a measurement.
{"formula": "Li", "space_group": "Im-3m", "property": "the elastic constants, and the bulk, shear and Young's moduli", "method": {"name": "small strains, starting from the crystal as relaxed in BEEF-vdW", "program": "VASP 6.6.1", "run_in": "BEEF-vdW", "as_run": ["VASP strained the relaxed crystal, in BEEF-vdW."], "in_general": "The cell is strained slightly along each independent direction, its atoms are relaxed, and the elastic constants are read from the stresses, in the ground state's own method and magnetic order. The moduli are Hill's means for a dense polycrystal at 0 K. They say how a perfect crystal gives at first, and nothing of when it yields or breaks. Our DFT code, VASP or ABINIT gives the forces and stresses, and our own scripts fit the constants to them. Outside our DFT code they also relax the atoms, and they correct VASP's stress for its cutoff."}, "notes": ["VASP strained the relaxed crystal, in BEEF-vdW."], "caution": "Some of these results are doubtful; see the notes after them.", "structure": {"cell": {"a": 3.401}, "sites": [["Li", "2a", 0, 0, 0]], "relaxed_in": "BEEF-vdW", "starting_structure": "a measured one from the Crystallography Open Database"}, "values": {"bulk_modulus_in_GPa": 16, "shear_modulus_in_GPa": 5, "Young's_modulus_in_GPa": 14}, "notes_on_the_results": {"notes": ["Elastic constants in GPa (atoms relaxed under strains of about 2%): C₁₁ = 17.6, C₁₂ = 15.5, C₄₄ = 12.0.", "A polycrystal, by Hill's mean: bulk modulus 16.2 GPa, shear modulus 5.0 GPa, Young's modulus 13.6 GPa, Poisson's ratio 0.36. The crystal is so anisotropic that the mean is only a rough guide, since Reuss's and Voigt's bounds put the shear modulus between 2.4 and 7.7 GPa."]}, "run_times": {"this_calculation": ["The learned potential PET-OMat, finite-difference Hessian to precondition DFT's relaxation, 2 runs (1 atom): 1 s each on 4 vCPUs (AMD EPYC).", "VASP, BEEF-vdW relaxation in a fixed cell for the elastic constants, 2 runs (1 atom, 28×28×28 k-mesh, 1 step): 42 to 75 s each on 16 vCPUs.", "Together these used 31 vCPU-minutes."]}}